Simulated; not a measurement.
{"formula": "Sr3Ti2O7", "space_group": "I4/mmm", "property": "relaxed structure and ground state", "method": {"name": "PBE", "program": "dft", "in_general": "The crystal is relaxed with density functional theory in a plane-wave PAW code, using PBE, a GGA functional, with spin. DFT starts from a learned potential's guess (PET-MAD or PET-OMat) where that lies near the starting structure, and from the starting structure too where the guess goes far. A few collinear magnetic orders are tried wherever a moment survives, and the relaxation keeps the starting symmetry unless such an order lowers it. All this is at 0 K, for perfectly ordered crystals, without zero-point energy, spin–orbit coupling, a Hubbard U or long-range dispersion forces."}, "values": {"volume_Å3_per_atom": 13.19, "density_g_per_cm3": 4.94, "formation_energy_eV_per_atom": -3.089, "band_gap_eV": 1.91, "least_direct_gap_eV": 2.19, "magnetic_order": "none"}, "structure": {"cell": {"a": 3.933, "c": 20.466}, "sites": [["Sr", "2a", 0, 0, 0], ["Sr", "4e", 0, 0, 0.1843], ["Ti", "4e", 0, 0, 0.4022], ["O", "2b", 0, 0, 0.5], ["O", "4e", 0, 0, 0.3062], ["O", "8g", 0, 0.5, 0.0964]], "relaxed_in": "PBE", "starting_structure": "a measured one from the Crystallography Open Database", "before_relaxation": {"space_group": "I4/mmm", "cell": {"a": 3.899, "c": 20.4}, "sites": [["Sr", "2a", 0, 0, 0], ["Sr", "4e", 0, 0, 0.185], ["Ti", "4e", 0, 0, 0.405], ["O", "2b", 0, 0, 0.5], ["O", "4e", 0, 0, 0.31], ["O", "8g", 0, 0.5, 0.095]]}}, "measured": ["Measured at an unlisted temperature: a = 3.899 Å and c = 20.400 Å (Roczniki Chemii 33, 239, 1959; COD 1530317). The relaxed volume is 2.1% larger. In the measured cell, the relaxed fractional coordinates put every atom within 0.08 Å of its measured place."], "notes_on_the_results": {"notes": ["Relaxed Sr₃Ti₂O₇: space group I4/mmm, 12 atoms in the primitive cell, 13.19 Å³ per atom, 4.94 g/cm³", "Neighbours: Sr1 has 12 O (4 at 2.78 and 8 at 2.79 Å) [SrO₁₂ cuboctahedron]. Sr2 has 9 O (1 at 2.50, 4 at 2.67 and 4 at 2.79 Å). Ti has 6 O (1 at 1.96, 4 at 1.97 and 1 at 2.00 Å) [TiO₆ octahedron]. O1 has 2 Ti at 2.00 Å (180° apart) and 4 Sr at 2.78 Å. O2 has 1 Ti at 1.96 Å and 5 Sr (1 at 2.50 and 4 at 2.79 Å). O3 has 2 Ti at 1.97 Å (178° apart) and 4 Sr (2 at 2.67 and 2 at 2.79 Å). The shortest Sr–Ti distance is 3.30 Å, Sr–Sr 3.77 Å and Ti–Ti 3.93 Å.", "Formation energy: −3.089 eV per atom, from fcc Sr (space group Fm-3m), hcp Ti (space group P6_3/mmc) and O₂ molecules.", "Magnetism: no moments survive from a start with parallel spins.", "Band gap (PBE): 1.91 eV, indirect, from the zone-boundary point k = (0.5, 0.5, 0) to Γ. The least direct gap is 2.19 eV, at Γ. Here k is in the reciprocal axes of the conventional cell."]}, "run_times": {"this_calculation": ["PBE single point, 2 runs (12 atoms): 5 s (64 k-points, spin-polarised) and 7 s (256 k-points) on 4 vCPUs (Intel Xeon).", "PBE relaxation (12 atoms, 64 k-points, 7 steps): 7 s on 4 vCPUs (Intel Xeon).", "PBE single point with band energies, 2 runs (12 atoms, 64 k-points): 5 s (bands at 20 k-points) and 7 s (bands at 56 k-points) on 4 vCPUs (Intel Xeon).", "Together these used 2.1 vCPU-minutes."]}}